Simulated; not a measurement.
{"formula": "ZrV(PO4)2", "space_group": "C2/m", "property": "refractive index and optical absorption", "method": {"name": "r²SCAN+U by independent particles, moved to HSE06's gap, without excitons, local fields, phonons or spin–orbit coupling", "program": "dft", "known_error": "We have no test on magnets, and in our tests on 54 other crystals with direct gaps over 1.2 eV, it missed the refractive index measured below the gap by 3% on average."}, "notes": ["In a magnet one shift for all transitions is crude, and those within an ion's own shell, which colour many such crystals, are missing.", "HSE06 can hold up moments and open a false gap in a compound that is really a metal, as many with one d electron or a mixed valence are.", "The onsets share the error of HSE06's gap. In our tests on seven magnetic oxides of Ti or V, HSE06's gap was 0.9 to 2.2 eV wider than the measured one.", "The remaining notes are on the crystal's structure and ground state.", "In our tests on oxides, the gap in r²SCAN with a U missed measured ones by 0.5 eV on average, and was about as often too wide as too narrow.", "r²SCAN+U can choose the wrong magnetic order, or give one to a crystal that really has none."], "values": {"refractive_index_at_long_wavelengths": 1.83, "electronic_permittivity": 3.33, "refractive_index_at_589_nm": 1.89, "refractive_index_at_589_nm_by_polarisation": {"along b": 1.79, "perpendicular to the bc plane": 1.85, "along c": 2.02}, "birefringence_at_long_wavelengths": 0.144, "birefringence_at_589_nm": 0.227, "abbe_number": null, "onset_of_direct_absorption_at_1_per_μm_eV": 2.72, "onset_above_band_gap_eV": 0.34, "onset_of_direct_absorption_at_10_per_μm_eV": 3.06, "direct_absorption_at_589_nm_per_μm": 0, "efficiency_of_an_ideal_solar_cell_0.5_μm_thick_by_direct_absorption_percent": 7.6}, "structure": {"cell": {"a": 8.161, "b": 5.363, "c": 6.537, "beta": 90.92}, "sites": [["Zr", "2a", 0, 0, 0], ["V", "2c", 0, 0, 0.5], ["P", "4i", 0.3502, 0, 0.7421], ["O", "4i", 0.2441, 0, 0.9347], ["O", "4i", 0.2528, 0, 0.5479], ["O", "8j", 0.0369, 0.2635, 0.2411]], "relaxed_in": "r²SCAN+U (U = 1 eV on V)", "starting_structure": "a calculated one from the Alexandria database"}, "ground_state": {"method": "r²SCAN+U", "program": "dft", "energy_above_hull_meV_per_atom": 44, "magnetic_order": "antiferromagnetic"}, "notes_on_the_results": {"notes": ["Every transition is moved up by 0.98 eV, which makes the least direct gap 2.46 eV, as in HSE06. The band gap in HSE06 is 2.39 eV, and without phonons nothing is absorbed between the two.", "The transition across r²SCAN+U's least direct gap is forbidden or nearly so: its Kane energy 2|p|²/m is under 0.01 eV. No transition at that point up to 3.0 eV higher has a mean Kane energy of 1 eV.", "Some polarisation reaches 1 per μm at 2.64 eV, and at 3.15 eV all of them do, a spread of 0.51 eV. The first polarisation lies at 12° from c and the last nearly perpendicular to the bc plane, 79° apart. In between, the strongest absorption falls back to 0.79 per μm, at 2.96 eV.", "Up to 9 eV, the mean ε₂, smoothed by 0.1 eV, has peaks of 2.2 at 3.2 eV and 2.6 at 7.0 eV.", "The mean index rises by 0.0932 from 656 to 486 nm, for an Abbe number of 9.6, which doesn't count, since the crystal absorbs at or near those wavelengths.", "Sunlight (AM1.5G) offers 7.7 mA/cm² above the band gap of 2.39 eV, of which a film 500 nm thick on a mirror, with no reflection at its front, absorbs 4.0 by direct transitions. With only the radiative loss of a perfect absorber with that gap, a film's efficiency would be 7.6%."]}, "run_times": {"this_property": ["HSE06 single point with band energies (24 atoms, 32 k-points, bands at 4 k-points, spin-polarised): 1.8 min on 16 vCPUs (AMD EPYC).", "r²SCAN+U single point with independent-particle optics, 2 runs (24 atoms, 150 k-points, spin-polarised): 45 s (1 k-point for the optics, 51 empty bands) and 21 min (85 empty bands, k·p interpolation between the k-points) on 16 vCPUs (AMD EPYC).", "Together these used 6.4 vCPU-hours."]}}